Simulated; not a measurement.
{"formula": "Dy2OS2", "space_group": "Pnma", "property": "point defect", "of": {"defect": "interstitial O"}, "method": {"name": "DD-RSH-CAM supercell at one k-point, with the atoms held where r²SCAN left them after a search in PBEsol, and corrected for its size", "program": "VASP 6.6.1, with our DFT code for the band gap and the permittivities, and pydefect 0.10.1 for the correction"}, "notes": ["Charges from 0 to −2 were calculated, in a supercell of 80 atoms whose images lie 10.1 Å apart. There, at one mean-value k-point, away from Γ, VASP relaxed nine defect structures with PBEsol, and then, with r²SCAN, the best at each charge that the defect held. A relaxation stops, often at its first step in the second functional, once it is predicted to gain under 4 meV more in the first or 8 meV in the second, and that gain is counted. One that runs out of steps may have up to 50 meV left. The size correction (after Kumagai and Oba) uses a static permittivity of 15.3 to 18.1 by axis.", "Only its likeliest places were calculated, so a lower one may have been missed. Only the nearest neighbours are listed, so longer bonds may be left out.", "In our tests on nine oxides of Zn, Cd or main-group metals, DD-RSH-CAM's gap was always wider than the measured one, by 0.7 eV on average. So this gap may be too wide, and levels may lie nearer one edge or both than is given.", "The remaining notes are on the crystal's structure and ground state.", "Dy is calculated as trivalent, with its 4f electrons held in the core, so their moment and levels are left out. Its PAW file is pslibrary's, regenerated with an added f projector that was set by agreement with VASP.", "The gap in r²SCAN is usually too narrow, but the 4f levels that are left out, above all Pr's and Tb's, can really lie inside a wide gap, and make the real one narrower still."], "caution": "Some of these results are doubtful; see the notes after them.", "structure": {"cell": {"a": 15.536, "b": 3.796, "c": 6.727}, "sites": [["Dy", "4c", 0.0408, 0.25, 0.2054], ["Dy", "4c", 0.1645, 0.25, 0.7557], ["O", "4c", 0.0307, 0.25, 0.8689], ["S", "4c", 0.3187, 0.25, 0.5454], ["S", "4c", 0.4004, 0.25, 0.0133]], "relaxed_in": "r²SCAN", "starting_structure": "a measured one from the Crystallography Open Database"}, "values": {"host_band_gap_eV": 3.59, "stable_charges": [0, -2], "further_charges_may_be_stable": true, "transition_levels": [{"charges": "0/-2", "above_valence_band_eV": 2.6, "below_conduction_band_eV": 1.0}]}, "ground_state": {"method": "r²SCAN", "program": "our DFT code", "energy_above_hull_meV_per_atom": 12, "magnetic_order_without_4f_moments": "none"}, "notes_on_the_results": {"notes": ["VASP then ran DD-RSH-CAM on four of the defect's structures and on the perfect cell, with the atoms held. Those are the states that were stable in r²SCAN or might become so, and the hybrid hasn't tested any other charge. The valence-band top is the perfect cell's highest level, moved by r²SCAN's step from its k-point to the true top, and the gap of 3.6 eV is DD-RSH-CAM's by our DFT code. The 4f electrons of Dy are held in the core, so any band edge, level or trapping that they would bring is left out. DD-RSH-CAM's share of exact exchange falls from 100% at short range to 18% at long range, which is the inverse of the crystal's electronic permittivity, and is half way between at 0.4 Å.", "As the Fermi level rises through the gap, the defect's charge goes from 0 to −2. (0/−2) lies 2.60 eV above the valence-band top and 1.00 eV below the conduction-band bottom. It takes more than one electron at once (negative U), and there the charge −1 lies 0.48 eV higher. No positive state was found to be stable in the gap.", "Counting from the valence-band top, the study from r²SCAN's energies, in HSE06's gap of 3.1 eV, has (0/−2) at 2.10 eV. That puts (0/−2) 1.03 eV below HSE06's conduction-band bottom.", "At a charge of −2, it has 4 Dy at 2.33 to 2.55 Å and 1 S at 2.69 Å. At a charge of 0, it has 1 S at 1.78 Å, and one S atom has moved 0.8 Å away from it.", "At a charge of 0, DD-RSH-CAM leaves a force of 1.0 eV/Å, net of any in the perfect cell, on an atom, so that state might gain up to some tenths of an eV by relaxing.", "No run was made at a positive charge, since the search stops where PBEsol shows no level of the defect's own for more holes, so such a state isn't ruled out.", "Another form of this crystal is 3 meV per atom lower, so this one may be unstable to a distortion that this supercell can't hold."], "on_the_method": {"known_error": "This sort of defect wasn't checked systematically, but donors' levels deeper than 0.1 eV were 0.4 eV from measured ones on average, and anion vacancies' 0.2 eV."}}, "run_times": {"this_property": ["Our DFT code, r²SCAN DFPT permittivity and Born charges with their ground state (20 atoms, 40 k-points, 384-point k-mesh for the field's response in a reduced basis): 9.8 min on 16 vCPUs (Intel Xeon).", "Our DFT code, RPA@r²SCAN dielectric matrix at one q-point with its ground state (20 atoms, 2 k-points, 1,655 empty bands, 150 eV screening cutoff): 70 s on 16 vCPUs (Intel Xeon).", "Our DFT code, DD-RSH-CAM single point (20 atoms, 24 k-points): 2.7 min on 16 vCPUs (Intel Xeon).", "Our DFT code, r²SCAN single point (20 atoms, 24 k-points): 19 s on 4 vCPUs (Intel Xeon).", "Our DFT code, HSE06 single point (20 atoms, 24 k-points): 2.0 min on 16 vCPUs (AMD EPYC).", "Our DFT code, r²SCAN single point with band energies (20 atoms, 64 k-points, bands at 4 k-points): 28 s on 4 vCPUs (Intel Xeon).", "Our DFT code, r²SCAN DFPT Γ-point phonons, permittivity and Born charges with their ground state (20 atoms, 40 k-points, 384-point k-mesh for the field's response in a reduced basis): 12 min on 16 vCPUs (AMD EPYC).", "pydefect, finite-size charge corrections, 16 runs: 1 to 4 s each on 4 vCPUs, summing to 37 s.", "Its runs, timed or not, include those on the perfect crystal, and the semilocal search for the defect's structures."]}}